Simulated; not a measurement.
{"formula": "Sr2CuRh3O8", "space_group": "Cm", "property": "band gap and magnetic moments under pressure", "method": {"name": "r²SCAN, from cells of slightly less and more volume with the shape and atoms relaxed, at 0 K", "program": "dft", "known_error": "In our tests of r²SCAN on nine mostly stiff crystals without moments, the gap's dE/d ln V was on average 1.0 eV from the measured one and its dE/dP 7 meV per GPa, though a soft crystal's error per GPa can be many times that, and those tests say nothing of a magnet's slopes."}, "notes": ["The remaining notes are on the crystal's structure and ground state.", "r²SCAN binds monovalent Cu in oxides too weakly against divalent Cu and the metal, by about 0.1 eV for each Cu atom in our test against measurement. So it makes Cu₂O unstable against CuO and Cu, though the real one is stable.", "r²SCAN can choose the wrong magnetic order, or give one to a crystal that really has none."], "caution": "Some of these results are doubtful; see the notes after them.", "structure": {"cell": {"a": 10.519, "b": 6.346, "c": 7.015, "beta": 125.57}, "sites": [["Sr", "2a", 0, 0, 0], ["Sr", "2a", 0.3608, 0, 0.0935], ["Cu", "2a", 0.5502, 0, 0.6784], ["Rh", "2a", 0.0061, 0, 0.4978], ["Rh", "4b", 0.2561, 0.2515, 0.5023], ["O", "2a", 0.2455, 0, 0.6798], ["O", "2a", 0.2768, 0, 0.3408], ["O", "2a", 0.7313, 0, 0.6678], ["O", "2a", 0.7679, 0, 0.3256], ["O", "4b", 0.0244, 0.2163, 0.3096], ["O", "4b", 0.4998, 0.2809, 0.7022]], "relaxed_in": "r²SCAN", "starting_structure": "a calculated one from the Alexandria database"}, "values": {"gap_slope_with_pressure_meV_per_GPa": null, "gap_slope_with_log_volume_eV": null, "least_direct_gap_slope_with_log_volume_eV": -0.78, "log_moment_slope_with_log_volume": -0.42, "hydrostatic_bulk_modulus_GPa": 88.2}, "ground_state": {"method": "r²SCAN", "program": "dft", "energy_above_hull_meV_per_atom": 82, "band_gap_eV": 0.26, "magnetic_order": "antiferromagnetic"}, "notes_on_the_results": {"notes": ["With 1% less and more volume (steps of 0.01 in ln V), and the shape and atoms relaxed, in the same magnetic order, the pressure changes by +0.86 and −0.91 GPa, which is a bulk modulus of 88.2 GPa. Each 1% of volume changes a by 0.31%, b by 0.16% and c by −0.37%, and the angles too.", "The r²SCAN gap changes by −1 meV when squeezed and by −9 meV when stretched. Those make no single slope, as the bottom of the conduction bands moves to another k-point when squeezed. The squeezed side alone gives a dE/d ln V of 0.06 eV and the stretched side −0.92, and neither counts as a result.", "The least direct gap changes by +7 meV when squeezed and by −8 meV when stretched, so its dE/d ln V is −0.78 eV and its dE/dP is 8.8 meV per GPa.", "The integral of the spin density's size, which is 0.13 μB per atom, changes by +0.38% when squeezed and by −0.46% when stretched, so d ln m/d ln V is −0.42.", "A slope of under 1 eV in the volume is within the method's error, so even its sign is unsure.", "The remaining notes are on the crystal's structure and ground state.", "The crystal's relaxation began in space group R3m with 14 atoms in the primitive cell, and didn't keep that symmetry.", "Without a U, the gap in r²SCAN of a compound with moments on an open d shell can be several times too narrow.", "The ground state leaves out spin–orbit coupling, which is strong on Rh, and can change or remove the moments, and with them the order and any gap."]}, "run_times": {"this_property": ["r²SCAN relaxation in a fixed cell, 9 runs (28 atoms, 108 k-points, spin-polarised): from 45 s (3 steps) to 2.4 min (6 steps) on 16 vCPUs, summing to 10 min.", "r²SCAN single point with band energies, 3 runs (28 atoms, 108 k-points, spin-polarised): from 72 s (bands at 106 k-points) to 2.1 min (bands at 107 k-points) on 16 vCPUs, summing to 5.2 min.", "Together these used 4.1 vCPU-hours."]}}